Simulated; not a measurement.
{"formula": "AgCd2GaSe4", "space_group": "Pm", "property": "plasma frequency and Fermi velocity", "method": {"name": "r²SCAN+rVV10", "program": "The DFT code and BoltzTraP2 26.3.1", "known_error": "In our tests on 28 metals, its plasma frequencies missed the measured ones by 13% in the median and were mostly too high, most of all in the magnets Fe and FeSn, at 1.7 and 2.6 times the measured."}, "notes": ["BoltzTraP2 interpolated the bands from 15435 irreducible k-points. The sums over the Fermi surface are at 300 K, without spin–orbit coupling. The plasma frequency is Drude's, unscreened. All electrons are taken to have one mean free path λ, which isn't calculated. Correlations that make electrons heavier are left out.", "The remaining notes are on the crystal's structure and ground state.", "r²SCAN+rVV10 puts Cu's and Ag's filled d levels too high, so such a compound's gap is typically 0.6 to 1.1 eV too narrow, and can close."], "caution": "Some of these results are doubtful; see the notes after them.", "values": {"plasma_frequency_eV": 0.48, "rms_fermi_velocity_1e5_m_per_s": 2.0, "resistivity_times_mean_free_path_1e-16_ohm_m2": 535, "lowest_plasma_frequency_eV": 0.39, "highest_plasma_frequency_eV": 0.6, "resistivity_times_mean_free_path_along_best_axis_1e-16_ohm_m2": 310, "resistivity_times_mean_free_path_along_worst_axis_1e-16_ohm_m2": 843}, "structure": {"cell": {"a": 6.955, "b": 4.15, "c": 7.418, "beta": 90.74}, "sites": [["Ag", "1a", 0, 0, 0], ["Cd", "1b", 0.0236, 0.5, 0.4978], ["Cd", "1b", 0.4805, 0.5, 0.8529], ["Ga", "1a", 0.4998, 0, 0.3322], ["Se", "1a", 0.1573, 0, 0.3217], ["Se", "1a", 0.6291, 0, 0.0341], ["Se", "1b", 0.1146, 0.5, 0.8296], ["Se", "1b", 0.6249, 0.5, 0.4947]], "relaxed_in": "r²SCAN+rVV10", "starting_structure": "a calculated one from the Materials Project"}, "ground_state": {"method": "r²SCAN+rVV10", "program": "dft", "energy_above_hull_meV_per_atom": 80, "magnetic_order": "none"}, "notes_on_the_results": {"notes": ["The plasma frequency is 0.60 eV along b, 0.41 along c and 0.39 along a, with a root mean square of 0.48. On their own k-mesh, these sums have 0.058 states per eV and atom at the Fermi level.", "The resistivity times λ is 310 × 10⁻¹⁶ Ω m² along b, 835 at 10° from [10−1] and 843 at 7° from [101], with a harmonic mean of 535.", "In this method it has few carriers, whose number rests on a slight overlap of the bands, so these figures are only rough.", "The remaining notes are on the crystal's structure and ground state.", "Another structure of this formula, one from Alexandria in space group I-42m, lies 78 meV per atom below the crystal."]}, "run_times": {"this_property": ["r²SCAN+rVV10 single point with band energies, 20 runs (8 atoms, 216 k-points): from 20 s (bands at 104 k-points) to 2.7 min (bands at 1,929 k-points) on 16 vCPUs, summing to 22 min.", "BoltzTraP2, band interpolation and Boltzmann transport, 4 runs (8 atoms, 2 bands): from 2 s (104 irreducible k-points) to 16 s (1,955 irreducible k-points) on 4 vCPUs (AMD EPYC), summing to 23 s.", "BoltzTraP2, band interpolation and Boltzmann transport, 2 runs (8 atoms, 2 bands): 87 s (5,488 irreducible k-points) and 14 min (15,435 irreducible k-points) on 32 vCPUs.", "Together these used 14 vCPU-hours."]}}